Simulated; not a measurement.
{"formula": "Ag2MoI4O14", "space_group": "C2/c", "property": "relaxed structure and ground state", "method": {"name": "vdW-DF2", "program": "VASP 6.6.1", "in_general": "The crystal is relaxed with density functional theory in VASP, a plane-wave PAW code, using vdW-DF2, a nonlocal van der Waals functional, with spin. DFT starts from a learned potential's guess (PET-MAD or PET-OMat) where that lies near the starting structure, and from the starting structure too where the guess goes far. A few collinear magnetic orders are tried wherever a moment survives, and the relaxation keeps the starting symmetry unless such an order lowers it. All this is at 0 K, for perfectly ordered crystals, without zero-point energy, spin–orbit coupling or a Hubbard U. VASP gives the energies, forces and stresses, and our own optimiser moves the atoms and the cell, with the stress corrected for the finite cutoff."}, "values": {"volume_Å3_per_atom": 16.39, "density_g_per_cm3": 5.03, "formation_energy_eV_per_atom": -0.732, "band_gap_eV": 1.66, "least_direct_gap_eV": 1.72, "magnetic_order": "none"}, "structure": {"cell": {"a": 12.922, "b": 5.957, "c": 18.078, "beta": 98.29}, "sites": [["Ag", "8f", 0.1652, 0.0159, 0.4571], ["Mo", "4e", 0, 0.9405, 0.25], ["I", "8f", 0.0456, 0.3905, 0.5882], ["I", "8f", 0.21, 0.4834, 0.8253], ["O", "8f", 0.012, 0.1354, 0.8582], ["O", "8f", 0.0414, 0.2893, 0.9975], ["O", "8f", 0.1083, 0.12, 0.2554], ["O", "8f", 0.1152, 0.3529, 0.747], ["O", "8f", 0.1176, 0.4091, 0.3873], ["O", "8f", 0.167, 0.2433, 0.5698], ["O", "8f", 0.2387, 0.2693, 0.1227]], "relaxed_in": "vdW-DF2", "starting_structure": "a measured one from the Crystallography Open Database", "before_relaxation": {"space_group": "C2/c", "cell": {"a": 12.629, "b": 5.703, "c": 17.521, "beta": 99.78}, "sites": [["Ag", "8f", 0.1768, 0.0036, 0.461], ["Mo", "4e", 0, 0.9341, 0.25], ["I", "8f", 0.0413, 0.3962, 0.5886], ["I", "8f", 0.213, 0.4908, 0.8254], ["O", "8f", 0.0134, 0.1367, 0.8604], ["O", "8f", 0.0485, 0.3008, 0.9992], ["O", "8f", 0.1087, 0.1181, 0.2569], ["O", "8f", 0.1119, 0.3606, 0.7482], ["O", "8f", 0.127, 0.4086, 0.3911], ["O", "8f", 0.1612, 0.2468, 0.571], ["O", "8f", 0.2321, 0.2707, 0.1258]]}}, "measured": ["Measured at an unlisted temperature: a = 12.629 Å, b = 5.703 Å, c = 17.521 Å and β = 99.78° (Sun et al., Dalton Transactions, 2009; COD 7024506). The relaxed volume is 10.7% larger. In the measured cell, the relaxed fractional coordinates put every atom within 0.17 Å of its measured place."], "notes_on_the_results": {"notes": ["Relaxed Ag₂MoO₂(IO₃)₄: space group C2/c, 42 atoms in the primitive cell, 16.39 Å³ per atom, 5.03 g/cm³", "Neighbours: Ag has 6 O at 2.44 to 2.70 Å [distorted AgO₆ trigonal prism]. Mo has 6 O (2 at 1.75, 2 at 1.99 and 2 at 2.30 Å, the nearest two 105° apart) [MoO₆ octahedron, uneven bonds, angles 76 to 105°]. I1 has 3 O (1 at 1.87, 1 at 1.88 and 1 at 2.00 Å) [IO₃ trigonal pyramid]. I2 has 3 O (1 at 1.85, 1 at 1.86 and 1 at 1.90 Å) [IO₃ trigonal pyramid]. O1 has 1 Mo at 1.99 Å, 1 I at 2.00 Å (Mo–O–I 132°) and 1 Ag at 2.63 Å. O2, O5 and O7 have 1 I at 1.85 to 1.88 Å and 1 Ag at 2.51 to 2.69 Å (I–O–Ag 108 to 127°). O3 has 1 Mo at 1.75 Å. O4 has 1 I at 1.90 Å and 1 Mo at 2.30 Å (I–O–Mo 130°). O6 has 1 I at 1.87 Å and 2 Ag at 2.44 and 2.70 Å. The shortest Ag–Ag distance is 3.74 Å.", "Formation energy: −0.732 eV per atom, from fcc Ag (space group Fm-3m), bcc Mo (space group Im-3m), solid I₂ (space group Cmce) and O₂ molecules.", "Magnetism: no moments survive from a start with parallel spins.", "Band gap (vdW-DF2): 1.66 eV, indirect, from the zone-boundary point k = (1, 0, 0) to the zone-boundary point k = (0.5, 0.5, 0). The least direct gap is 1.72 eV, at the zone-boundary point k = (1, 0, 0). Here k is in the reciprocal axes of the conventional cell."]}, "run_times": {"this_calculation": ["The learned potential PET-MAD, first guess at the structure, which DFT may not use (42 atoms): 20 s on 4 vCPUs (AMD EPYC).", "VASP, vdW-DF2 single point (42 atoms, 9 k-points, spin-polarised, light settings): 4.0 min on 32 vCPUs (AMD EPYC).", "The learned potential PET-OMat, finite-difference Hessian to precondition DFT's relaxation, 2 runs (42 atoms): 14 to 19 s each on 4 vCPUs (Intel Xeon).", "VASP, vdW-DF2 relaxation, 2 runs (42 atoms): 16 min (36 k-points, 3 steps) and 26 min (9 k-points, 10 steps) on 32 vCPUs.", "VASP, vdW-DF2 single point with band energies (42 atoms, 15 k-points, bands at 74 k-points): 21 min on 32 vCPUs (Intel Xeon).", "Together these used 36 vCPU-hours."]}}